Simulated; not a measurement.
{"formula": "Ag2CrF8", "space_group": "P-1", "property": "altermagnetism and spin splitting", "method": {"name": "r²SCAN", "program": "dft", "known_error": "Its classing of a given order agreed with a second analysis for all 137 antiferromagnets in our tests, so it is as sure as the calculated order and structure."}, "notes": ["The remaining notes are on the crystal's structure and ground state.", "r²SCAN can choose the wrong magnetic order, or give one to a crystal that really has none."], "caution": "The crystal's structure or ground state is in some doubt; see the notes after the results.", "structure": {"cell": {"a": 4.219, "b": 5.315, "c": 6.708, "alpha": 68.28, "beta": 90.03, "gamma": 91.8}, "sites": [["Ag", "2i", 0.2291, 0.2916, 0.4131], ["Cr", "1a", 0, 0, 0], ["F", "2i", 0.2525, 0.0986, 0.7564], ["F", "2i", 0.2283, 0.7101, 0.1308], ["F", "2i", 0.2413, 0.2018, 0.1084], ["F", "2i", 0.2692, 0.7044, 0.5711]], "relaxed_in": "r²SCAN", "starting_structure": "a calculated one from the Alexandria database"}, "values": {"is_altermagnet": false, "largest_spin_moment_within_a_sphere_μB": 1.41}, "ground_state": {"method": "r²SCAN", "program": "dft", "energy_above_hull_meV_per_atom": 55, "magnetic_order": "antiferromagnetic"}, "notes_on_the_results": {"notes": ["In the calculated order, spins are opposed in all of the Cr–Cr pairs at 4.22 Å and in all at 5.32 Å. The real crystal's pattern can be another.", "It isn't an altermagnet, since a translation takes one spin's atoms to the other's, which makes the two spins' bands the same at every k-point. None of the orders that were searched is one.", "The remaining notes are on the crystal's structure and ground state.", "Without a U, the gap in r²SCAN of a compound with moments on an open d shell can be several times too narrow."]}}